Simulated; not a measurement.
{"property": "adsorption energy beyond DFT", "adsorbate": "SiCl4", "adsorbate_name": "silicon tetrachloride", "adsorbate_formula": "Cl4Si", "surface": "bare NiSi(010), in the setting Pnma, whose b is the shortest axis", "series": ["Adsorption of the chlorosilanes on bare NiSi(010), in the setting Pnma, whose b is the shortest axis, changing the number of Cl", "Adsorption of the methylchlorosilanes on bare NiSi(010), in the setting Pnma, whose b is the shortest axis, changing the number of Cl", "Adsorption of the compounds SiX4 on bare NiSi(010), in the setting Pnma, whose b is the shortest axis, changing the ligands", "Adsorption of the compounds MCl4 on bare NiSi(010), in the setting Pnma, whose b is the shortest axis, changing the central atom M", "Adsorption of SiCl4 on bare silicides and aluminides, changing the compound"], "definition": "The energy of the slab with one adsorbate, less those of the relaxed clean slab and the free adsorbate, so that a negative one means binding. It has no zero-point, thermal or spin–orbit term.", "slab": "The slab was cut from the bulk crystal, with 5 atomic layers. The lowest 2 are held at the bulk's places. Its cell has 40 Ni and 40 Si, and one adsorbate on one side, which is 0.89 per nm².", "structures": "A value beyond DFT is from single points on r²SCAN+rVV10's lattice and structures, and not at its own minimum. The structure with the adsorbate is the lowest found in which it stays whole, from poses that learned potentials proposed. 2 of its Cl are each bonded to 1 Ni of the surface; its Si is bonded to 1 Si of the surface; 1 of its Cl is bonded to 1 Si of the surface.", "methods": {"RPA": "Exact exchange and the RPA's correlation on PBEsol's orbitals, with PAW, cutoffs of 570 eV for the orbitals and 200 eV for the response, and the DFT code's own corrections for that cutoff and for the mesh. It takes the whole slab, without spin, in a cell 24 Å high, with a shifted 2×2 mesh, and the free adsorbate in a box. The slab has Fermi–Dirac smearing of 0.1 eV.", "the functionals": "Plane-wave PAW DFT, with a dipole correction and Gaussian smearing of 0.2 eV, extrapolated to none. r²SCAN+rVV10 relaxed the slabs at a cutoff of 570 eV with a shifted 2×2 mesh, and their energies are single points with a shifted 3×3 mesh. rev-vdW-DF2 and vdW-DF2 each relaxed the lowest structure and its references again, with no search of its own (so a looser form may be lower in it) and with the slab scaled to its own lattice, at 510 eV (570 for vdW-DF2). The free adsorbate is in a box, at Γ with 0.01 eV of smearing. The DFT code's cutoffs are the middle of a smooth edge, and its single points have its search for lower electronic states. The slab's runs have no spin."}, "known_errors": {"beyond DFT": "This sort of face and adsorbate is unchecked against measurements. In tests of convergence alone, a finer mesh or a higher response cutoff moved the RPA by 0.01 eV (1%) on average.", "the functionals": "This sort of face wasn't checked against measurements. On others r²SCAN+rVV10 mostly bound small adsorbates too strongly, with mean errors of 23% for atoms, radicals and CO on bare metals, 31% for other molecules there and 41% on bare conducting compounds. Against the RPA on its own structures, on Cu, Ru, Mo and TiN, r²SCAN+rVV10 bound molecules more strongly by 0.42 eV on average (44%, in 38 cases), and atoms and radicals by 0.45 eV (12%, in 17). rev-vdW-DF2 did so by 21% and 13%. In 70 random cases, two searches that were at least as thorough as this one differed by over 0.05 eV in five (by up to 1.2 eV, or about 50%), and in a sixth only one of them found a minimum with the molecule whole. So a lower structure is missed in a few per cent or more. In 25 cases, 1.3 to 2 times the area moved the energy by 0.02 eV on average (1%), and 0.19 at most. On ten metallic faces two more held layers moved CO's and O's energies by 0.06 eV on average (2%), and by 0.13 at most."}, "notes": ["This five-layer slab takes a (1×2) distortion of up to 0.5 Å, which is calculated and not a measured one, and an adsorbate can change it.", "The energies here count from a higher, metastable form.", "In r²SCAN+rVV10 the search also met a lower product of a reaction, so the whole adsorbate is at best metastable."], "doubts": ["Some of these results are doubtful; see the notes after them."], "adsorption_energy_eV": {"RPA": -0.86, "r²SCAN+rVV10": -1.4, "rev-vdW-DF2": -1.22}, "agreement": "All the methods agree on the sign.", "structure": {"about": "In Å, from the slab's nearest atom, with z along the outward normal.", "cell_ang": [[10.179, 0.0, 0.0], [0.0, 11.095, 0.0], [0.0, 0.0, 28.0]], "adsorbate": ["Si -2.25 -2.38 1.96", "Cl -0.31 -3.47 1.92", "Cl -0.92 -0.45 2.10", "Cl -3.22 -4.55 1.91", "Cl -2.93 -2.10 3.87"], "nearest_atoms_of_the_slab": ["Ni 0.00 0.00 0.00", "Ni -2.52 -5.67 -0.02", "Si -0.76 -4.29 -0.25", "Si -3.27 -1.59 -0.06", "Ni -2.48 0.73 -0.27", "Si -5.87 -4.25 -0.21", "Ni -5.00 -6.44 -0.31", "Si -0.69 2.25 -0.27", "Si -3.92 -4.81 -1.62", "Ni -2.33 -3.15 -1.60", "Si 1.72 -1.41 -0.31", "Ni 0.18 -2.58 -1.63", "Ni 0.12 -6.45 -0.33", "Si -1.43 -0.91 -1.59"]}, "notes_on_the_results": {"doubts": ["In rev-vdW-DF2 an atom of the slab far from the adsorbate moved by 0.5 Å, so that value may depend on the size of the cell, and compare two forms of the slab."]}, "run_times": ["the RPA on PBEsol's orbitals, in the DFT code (85 atoms): 277 s on one H100.", "the RPA on PBEsol's orbitals, in the DFT code (80 atoms): 229 s on one H200.", "the RPA on PBEsol's orbitals, for the free adsorbate, in the DFT code (5 atoms): 21 s on one H100."]}